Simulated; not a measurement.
{"formula": "K4BaNp3O12", "space_group": "Im-3m", "property": "altermagnetism and spin splitting", "method": {"name": "r²SCAN+U (U = 1 eV on Np)", "program": "dft", "known_error": "Its classing of a given order agreed with a second analysis for all 137 antiferromagnets in our tests, so it is as sure as the calculated order and structure."}, "notes": ["In the calculated order, spins are opposed in all of the Np–Np pairs at 4.38 Å and in none at 6.20 Å. The real crystal's pattern can be another.", "The values leave out spin–orbit coupling.", "The remaining notes are on the crystal's structure and ground state.", "The moments on neptunium are the spins alone, without the orbital moment, which opposes the spin and is usually as large or larger. The real moments on neptunium, and their order, may be quite different, or they may vanish.", "With spin–orbit coupling a gap in r²SCAN+U is usually too narrow, so it needn't be nearer the real one than the gap without.", "r²SCAN+U can choose the wrong magnetic order, or give one to a crystal that really has none."], "caution": "The crystal's structure or ground state is in some doubt; see the notes after the results.", "values": {"is_altermagnet": false, "largest_spin_moment_within_a_sphere_μB": 0.95}, "structure": {"cell": {"a": 8.762}, "sites": [["K", "8c", 0.25, 0.25, 0.25], ["Ba", "2a", 0, 0, 0], ["Np", "6b", 0, 0.5, 0.5], ["O", "12d", 0.25, 0, 0.5], ["O", "12e", 0.2851, 0, 0]], "relaxed_in": "r²SCAN+U (U = 1 eV on Np)", "starting_structure": "a calculated one from the Alexandria database"}, "ground_state": {"method": "r²SCAN+U", "program": "dft", "energy_above_hull_meV_per_atom": 41, "magnetic_order": "antiferromagnetic"}, "notes_on_the_results": {"notes": ["It isn't an altermagnet, since a translation takes one spin's atoms to the other's, which makes the two spins' bands the same at every k-point. None of the orders that were searched is one.", "The remaining notes are on the crystal's structure and ground state.", "The ground state's band edges weren't searched for again with spin–orbit coupling, so its gap with that may be too wide."]}}